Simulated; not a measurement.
{"formula": "B6P", "space_group": "R-3m", "property": "surface energy and band edges", "of": {"face": "(1 0 -1 1)", "termination": "P, with B at 0.37 Å beneath it as cut"}, "method": {"name": "r²SCAN on a slab, with HSE06 for the band edges that are marked so", "program": "dft", "known_error": "In our tests on ten faces, ionisation energies were on average 0.4 eV off in HSE06 and 0.8 in r²SCAN, and up to 1.1 and 1.7 too low (MgO), and seven faces' affinities 0.3 and 0.4 eV off on average, and up to 0.9 and 1.2; the surface energy is untested."}, "notes": ["The band edges are the crystal's own, and leave out the face's states in the gap.", "The cut breaks 7.8 B–P (1.91 Å), 3.9 B–B (1.74 Å) and 3.9 P–P (2.24 Å) bonds per nm², for the two new faces together.", "The slab is bare and stoichiometric. A learned potential (PET-OMat) chose its cut and starting positions, from which r²SCAN relaxed it, with its middle held. A reconstruction may have been missed.", "The remaining notes are on the crystal's structure and ground state.", "The gap in r²SCAN is typically 20 to 30% too narrow, by our tests."], "caution": "Some of these results are doubtful; see the notes after them.", "values": {"surface_energy_J_per_m2": 2.66, "ionisation_energy_eV": 6.81, "electron_affinity_eV": 4.13, "ionisation_energy_hse06_eV": 7.09, "electron_affinity_hse06_eV": 3.87, "gap_at_face_eV": 1.46, "filled_surface_states_above_valence_top_eV": 0.74, "empty_surface_states_below_conduction_bottom_eV": 0.47, "tensile_surface_stress_averaged_over_directions_N_per_m": 3.1, "outer_atoms_move_out_from_slab_middle_A": {"P": 0.09}}, "structure": {"cell": {"a": 5.98, "c": 11.829}, "sites": [["B", "18h", 0.1046, 0.8954, 0.3826], ["B", "18h", 0.1555, 0.8445, 0.5284], ["P", "6c", 0, 0, 0.0949]], "relaxed_in": "r²SCAN", "starting_structure": "a calculated one from the Materials Project", "slab": {"atoms": 140, "thickness_A": 23.7, "surface_cell": {"a": 5.98, "b": 8.61, "gamma": 90.0}}}, "ground_state": {"method": "r²SCAN", "program": "dft", "energy_above_hull_meV_per_atom": 0, "magnetic_order": "none"}, "notes_on_the_results": {"notes": ["Relaxing doubles the face's cell.", "It moves P atoms by up to 1.1 Å, so the values are of a face that has rearranged, and may no longer end as it was cut.", "The face's states suggest that broken B–B, B–P and P–P bonds are left dangling, and a face that rebonds can have a far lower energy and other band edges."]}, "run_times": {"this_property": ["The learned potential PET-OMat, first guess at the structure, which DFT may not use (14 atoms): 8 s on 4 vCPUs (AMD EPYC).", "The learned potential PET-OMat, screening and relaxations of candidate slabs, 3 runs (at most 128 atoms): from 78 s (1 face) to 3.9 min (12 faces) on 16 vCPUs, summing to 6.8 min.", "r²SCAN relaxation in a fixed cell, 6 runs (cell with vacuum): from 9 s (42 atoms, 9 k-points, 6 steps) to 46 s (140 atoms, 6 k-points, 5 steps) on 16 vCPUs (AMD EPYC), summing to 2.0 min.", "r²SCAN single point, 9 runs: from 8 s (42 atoms, 16 k-points, cell with vacuum) to 3.3 min (140 atoms, 60 k-points, cell with vacuum) on 16 vCPUs (AMD EPYC), summing to 6.4 min.", "r²SCAN single point, 7 runs: from 7 s (14 atoms, 112 k-points) to 18 s (42 atoms, 16 k-points, cell with vacuum) on 4 vCPUs (AMD EPYC), summing to 77 s.", "r²SCAN single point with band energies, 3 runs (cell with vacuum): from 15 s (70 atoms, 16 k-points, bands at 12 k-points) to 1.8 min (140 atoms, 12 k-points, bands at 22 k-points) on 16 vCPUs (AMD EPYC), summing to 2.5 min.", "r²SCAN single point with band energies, 2 runs (14 atoms, bands at 1 k-point): 5 s (80 k-points) and 5 s (4×4×4 k-mesh) on 4 vCPUs (AMD EPYC).", "HSE06 single point with band energies (14 atoms, 80 k-points, bands at 4 k-points): 16 s on 16 vCPUs (Intel Xeon).", "HSE06 single point, 3 runs (cell with vacuum): from 66 s (42 atoms, 9 k-points) to 12 min (84 atoms, 6 k-points) on 16 vCPUs (AMD EPYC), summing to 14 min.", "Together these used 8.8 vCPU-hours.", "These runs were for 4 cuts of its faces together."]}}